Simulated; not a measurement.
{"formula": "NaNbO2F2", "space_group": "P2_1/c", "property": "electric field gradients and quadrupole couplings", "method": {"name": "r²SCAN", "program": "dft", "known_error": "In our tests on 74 crystals, 83 quadrupole couplings of various elements lay typically 10% from the measured ones, and within 25% four times in five, though small ones can be far off."}, "notes": ["The gradients are for atoms at rest. Vzz is the tensor's principal value of largest size. A coupling is the size of eQVzz/h, for the isotope's tabulated quadrupole moment Q (Stone, IAEA, INDC(NDS)-0833, 2021). A site's number counts its element's sites in the structure's order.", "The remaining notes are on the crystal's structure and ground state.", "In a wide-gap oxide of Ti, V, Nb, Ta, Mo or W, the gap in r²SCAN is typically 0 to 15% below the measured edge of absorption, by our tests."], "values": {"sites": {"Na": {"Vzz_1e21_V_per_m2": -0.66, "asymmetry": 0.58, "Vzz_axis": "at 64° to its shortest bond (to F)", "isotope": "23Na", "quadrupole_coupling_size_MHz": 1.65, "highest_NQR_line_MHz": 0.868}, "Nb": {"Vzz_1e21_V_per_m2": -4.94, "asymmetry": 0.76, "isotope": "93Nb", "quadrupole_coupling_size_MHz": 38.2, "highest_NQR_line_MHz": 6.07}, "O1": {"Vzz_1e21_V_per_m2": -1.33, "asymmetry": 0.67, "isotope": "17O", "quadrupole_coupling_size_MHz": 0.821, "highest_NQR_line_MHz": 0.23}, "O2": {"Vzz_1e21_V_per_m2": -1.94, "asymmetry": 0.69, "isotope": "17O", "quadrupole_coupling_size_MHz": 1.2, "highest_NQR_line_MHz": 0.334}, "F1": {"Vzz_1e21_V_per_m2": 5.06, "asymmetry": 0.24}, "F2": {"Vzz_1e21_V_per_m2": 5.33, "asymmetry": 0.21}}}, "structure": {"cell": {"a": 7.939, "b": 5.383, "c": 7.599, "beta": 101.64}, "sites": [["Na", "4e", 0.1444, 0.2239, 0.3748], ["Nb", "4e", 0.3447, 0.7309, 0.1789], ["O", "4e", 0.3224, 0.648, 0.9435], ["O", "4e", 0.4549, 0.0671, 0.7906], ["F", "4e", 0.1198, 0.5576, 0.1886], ["F", "4e", 0.1903, 0.0267, 0.1176]], "relaxed_in": "r²SCAN", "starting_structure": "a calculated one from the Materials Project"}, "ground_state": {"method": "r²SCAN", "program": "dft", "energy_above_hull_meV_per_atom": 0, "magnetic_order": "none"}, "run_times": {"this_property": ["r²SCAN single point with electric field gradients (24 atoms, 120 k-points): 6 s on 16 vCPUs (AMD EPYC)."]}}